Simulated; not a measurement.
{"formula": "Cr2FeB2", "space_group": "Immm", "property": "altermagnetism and spin splitting", "method": {"name": "r²SCAN", "program": "dft", "known_error": "Its classing of a given order agreed with a second analysis for all 137 antiferromagnets in our tests, so it is as sure as the calculated order and structure."}, "notes": ["The remaining notes are on the crystal's structure and ground state.", "r²SCAN puts the magnetic metals Cr, Fe and Co too low in energy beside many of their compounds, so one that has been made can seem unstable, most of all where that element is among its competing phases.", "r²SCAN can give a metal moments that are too large, or that the real one lacks, and can choose the wrong order."], "caution": "The crystal's structure or ground state is in some doubt; see the notes after the results.", "structure": {"cell": {"a": 2.951, "b": 4.509, "c": 6.714}, "sites": [["Cr", "4i", 0, 0, 0.2951], ["Fe", "2b", 0, 0.5, 0.5], ["B", "4g", 0, 0.3075, 0]], "relaxed_in": "r²SCAN", "starting_structure": "a guess, made by putting other elements into another crystal's structure, and relaxing or resizing it with learned potentials"}, "values": {"is_altermagnet": false, "largest_spin_moment_within_a_sphere_μB": 1.31}, "ground_state": {"method": "r²SCAN", "program": "dft", "energy_above_hull_meV_per_atom": 100, "magnetic_order": "antiferromagnetic"}, "notes_on_the_results": {"notes": ["In the calculated order, spins are parallel out to 2.47 Å, and opposed in all of the Cr–Fe pairs at 2.64 Å and in 4/5 of the Cr–Cr pairs at 2.76 Å. The real crystal's pattern can be another.", "It isn't an altermagnet, since a translation takes one spin's atoms to the other's, which makes the two spins' bands the same at every k-point. None of the orders that were searched is one.", "The remaining notes are on the crystal's structure and ground state.", "Another structure of this formula, one built by analogy with a form of Mo₂FeB₂, in space group P4/mbm, lies 74 meV per atom below the crystal."]}}